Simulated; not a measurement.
{"film": "amorphous Ga–Zn oxide (Ga:Zn = 1:5)", "defect": "one added H", "method": "Plane-wave PAW DFT in VASP 6.6.1, with the potentials In_d, Ga_d_GW, Zn, O and H, at 450 eV, in a periodic amorphous cell of about 72 metal atoms, made self-consistent at the one k-point (¼, ¼, ¼). Each run begins with a rough one in PBEsol, which in a charged cell gives a BRMIX warning, as it starts from neutral atoms. Every run is a single point at a structure that r²SCAN relaxed in our DFT code, in a cell that a learned potential had quenched. A defect's structure is a minimum from a search about one site. It needn't be the lowest there, nor its charge the stable one. The cell has one defect for about 100 O, and a uniform background cancels any charge. Its O are matched to the perfect film's by the least movement, which also names any vacant site, and a distance from the defect is from the nearest of that site and its H. r²SCAN and LAK are meta-GGAs, and HSE06 is a screened hybrid. A shift is a core electron's binding energy, as XPS sees it, less its element's mean in the perfect cell. An initial-state shift has no hole, and is that of the depth of r²SCAN's 1s level, for the metals too. A shift with the hole comes from the cost in total energy of taking an electron from one atom's O 1s, In 3d, Ga 2p or Zn 2p shell and out of the cell, while the valence electrons relax, without spin, and the atoms and the other core electrons are held. That cost less the 1s level's depth is set against its mean over eight O, or two atoms of that metal, drawn at random from the perfect cell, and the difference is added to the initial-state shift. A defect's cell is aligned with the perfect one on the levels of the half of the atoms that lie furthest from the defect. The atoms described are any hydroxyl's O, the nearest metal to any H on metal and, where electrons are trapped, the nearby metal or pair of metals whose spheres gain most s electrons in r²SCAN. Beside an H, those must also match the metals that hold the electrons in our DFT code. If that leaves no O or no metal, the most changed one is added, which is that within 4 Å whose 1s level the defect moves most, up or down. In, Ga and Zn count as bonded to O within 2.65, 2.35 and 2.5 Å, and to H within 2.45, 2.2 and 2.25, and H to O within 1.3.", "film's_making": "The film is modelled by 7 cubic, periodic and stoichiometric cells of 150 atoms, with no surface and no hydrogen of their own. A learned potential cooled each from a melt, at 30 K/ps from 1,900 to 700 K, at no pressure. Most compositions were cooled more slowly, but those like this one then tend to crystallise. 1 more of this film's cells was dropped for beginning to crystallise. r²SCAN relaxed the cells to zero pressure, though a cube keeps a shear stress of about 1 GPa, and aged them: it put a vacancy (neutral, and +2) or a proton at each O, or a hydride beside each metal atom, relaxed, undid that and relaxed again, and kept any form that was over 0.04 eV lower with no O–O or metal–metal bond. A wider search can still find lower ones. A sputtered or ALD film isn't made so, and its structure may differ.", "known_errors": "An initial-state shift can have the wrong sign beside a defect: in our first 450 or so defects, r²SCAN's hole added 0.4 to 1.0 eV at a hydroxyl, and took 0.3 to 1.0 eV from a metal with trapped electrons, 0.2 ± 0.1 from a hydride's metal and 0.1 ± 0.2 from an O beside a vacancy. Beside a charged defect that was alone, with no free carriers, the shifts would be roughly 0.2 eV higher for each positive charge and lower for each negative one, which can be 100% of them, and that isn't added. The few drawn atoms leave the zero of the shifts with a hole unsure by about 0.04 eV, or 8% of a shift of 0.5 eV. In five defects' cells, a cutoff of 600 eV or four k-points moved r²SCAN's shifts by at most 0.01 eV, or 2% of their mean size. Between gases, such shifts were within about 5% of those of PySCF with all electrons, though each metal had only two or three gases. No larger cell was tried, and no second code has repeated a film.", "lab_check": "Against hydroxyls' measured O 1s shifts in eight crystalline hydroxides and oxyhydroxides, r²SCAN's were 14% (0.16 eV) off on average, mostly too small, which passes our bar of 25%. LAK's and HSE06's were 12% off. In amorphous InGaZnO₄, ZnGa₂O₄ and ZnAl₂O₄, seven separations of O 1s from a metal's line, less the same in that metal's own oxide, were 92% (0.23 eV) off in r²SCAN, which misses that bar, though the sources themselves scatter by 0.1 to 0.3 eV. The shifts of metal–metal bonds in GaSe and InSe had the right sign and were 33% too small, but are too few for a test. No shift at a vacancy or a hydride was checked.", "series": "XPS shifts: added H atoms in amorphous Ga–Zn oxide (Ga:Zn = 1:5)", "cell": {"name": "cell 4, site 130", "atoms_with_no_defect": "Ga12 Zn60 O78", "side_Å": 12.46, "film's_density_g/cm³": 5.27}, "charge": "−1", "hydrogen_is": "a hydroxyl", "atoms_within_4_Å_of_the_defect_or_described_below,_by_their_numbers_in_this_cell,_xyz_in_Å": "H 150: 0.00 0.00 0.00; O 115: -0.14 -0.96 -0.22; O 135: 0.39 1.52 0.49; Zn 18: 1.75 -1.22 -0.95; Zn 17: -1.11 -1.07 1.90; Zn 21: -2.14 -0.83 -0.94; Ga 0: -0.22 2.28 -1.11; O 113: -1.70 1.08 -1.68; Zn 70: 2.16 1.02 1.33; O 130: 2.51 -1.00 0.88; Zn 36: -1.00 2.17 1.70; O 94: -2.64 -1.43 0.90; O 137: -1.30 0.58 2.93; Ga 6: 1.59 -2.32 1.78; O 100: 2.83 0.12 -1.92; O 114: 0.14 -2.09 2.91; O 132: 1.84 -3.06 -1.51; O 85: -1.15 3.69 -0.30; Zn 59: -0.75 1.63 -3.46; O 82: 1.96 0.92 3.27", "about_this_form": ["Its H is bonded as at charge +1, and metals nearby trap the two further electrons. Except in Ga-rich films with no In, such forms nearly always lie over their site's form at +1 in HSE06, even with the Fermi level at the conduction edge.", "The film doesn't go back once this defect is undone, so its changes include a lasting rearrangement."], "atoms": [{"line": "O 1s of atom 115", "is": "a hydroxyl's O", "neighbours_(and_how_many_O_each_metal_has)": "Zn at 2.04 Å (4 O), Zn at 2.12 Å (5 O), Zn at 2.34 Å (4 O); H at 0.995 Å", "from_the_defect_Å": 1.0, "in_the_perfect_film": "Ga at 1.83 Å (4 O), Zn at 1.94 Å (4 O), Zn at 2.00 Å (4 O)", "moved_from_there_Å": 2.43, "initial-state_shift_in_r²SCAN_eV": 0.1, "of_which_the_change_from_the_perfect_film_eV": 0.03, "shift_with_the_hole_eV": {"r²SCAN": 0.55, "LAK": 0.68, "HSE06": 0.55}}, {"line": "Ga 2p of atom 0", "is": "a metal with a share of the trapped electrons", "neighbours": "O at 1.88, 1.88 and 1.99 Å; nearest metal Zn at 2.50 Å", "from_the_defect_Å": 2.54, "in_the_perfect_film": "O at 1.79, 1.83, 1.87 and 1.90 Å; nearest metal Zn at 2.79 Å", "moved_from_there_Å": 0.53, "s_electrons_gained_in_r²SCAN": 0.1, "initial-state_shift_in_r²SCAN_eV": 0.3, "of_which_the_change_from_the_perfect_film_eV": 0.45, "shift_with_the_hole_eV": {"r²SCAN": -0.2, "LAK": -0.21, "HSE06": -0.23}}], "other_atoms_within_4_Å": {"columns": "the atom (and its neighbours), its distance from the defect in Å, its initial-state shift in r²SCAN, and the change in that from the perfect film, in eV", "rows": ["O 135 (GaZn2) 1.65 0.00 0.52", "Zn 18 (4 O) 2.33 0.00 -0.41", "Zn 17 (4 O, was 3 O) 2.45 0.16 -0.48", "Zn 21 (5 O, was 4 O) 2.48 -0.22 -0.39", "O 113 (GaZn3) 2.62 0.17 -0.19", "Zn 70 (4 O) 2.74 -0.20 0.03", "O 130 (GaZn3) 2.84 0.27 -0.17", "Zn 36 (4 O) 2.93 0.01 -0.11", "O 94 (Zn4) 3.13 -0.12 -0.67", "O 137 (Zn4) 3.25 0.15 -0.09", "Ga 6 (4 O) 3.33 0.10 -0.14", "O 100 (Ga2Zn) 3.42 0.16 0.03", "O 114 (GaZn3) 3.58 0.13 -0.17", "O 132 (GaZn3, was Zn3) 3.88 -0.09 0.10", "O 85 (GaZn3) 3.88 0.03 -0.08", "Zn 59 (4 O, was 5 O) 3.90 0.61 0.60", "O 82 (Zn4) 3.93 -0.05 0.02"]}, "initial-state_shifts_in_r²SCAN_of_the_cell's_77_O_other_than_a_hydroxyl's": {"mean_change_from_the_perfect_film_of_the_10_within_4_Å_eV": -0.07, "greatest_eV": {"here": 0.94, "at_the_same_sites_in_the_perfect_film": 0.91}, "number_over_+0.8_eV": {"here": 1, "at_the_same_sites_in_the_perfect_film": 1}}, "rough_addition_to_the_shifts_beside_the_defect_if_it_were_alone,_with_no_background_or_free_carriers,_as_a_point_charge_in_the_film's_calculated_static_permittivity_eV": -0.24, "mean_seconds_for_one_hole_on_16_vCPUs,_with_the_last_two_starting_from_r²SCAN's_orbitals": {"the start in PBEsol": 188, "r²SCAN": 252, "LAK": 282, "HSE06": 1716}, "run_times": ["r²SCAN ground state, with core levels and field gradients, in VASP, 2 runs (150 to 151 atoms): 445 to 489 s each on 16 vCPUs (AMD EPYC).", "single points with a core hole in r²SCAN, then LAK, then HSE06, in VASP, 2 runs (151 atoms): 2,139 to 2,742 s each on 16 vCPUs (Intel Xeon).", "LAK ground state, with core levels and field gradients, in VASP (151 atoms): 418 s on 16 vCPUs (Intel Xeon).", "HSE06 ground state, with core levels and field gradients, in VASP (151 atoms): 2,459 s on 16 vCPUs (Intel Xeon)."]}